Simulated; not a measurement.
{"film": "amorphous In–Zn oxide (In:Zn = 1:3)", "defect": "one added H", "method": "Plane-wave PAW DFT in VASP 6.6.1, with the potentials In_d, Ga_d_GW, Zn, O and H, at 450 eV, in a periodic amorphous cell of about 72 metal atoms, made self-consistent at the one k-point (¼, ¼, ¼). Each run begins with a rough one in PBEsol, which in a charged cell gives a BRMIX warning, as it starts from neutral atoms. Every run is a single point at a structure that r²SCAN relaxed in our DFT code, in a cell that a learned potential had quenched. A defect's structure is a minimum from a search about one site. It needn't be the lowest there, nor its charge the stable one. The cell has one defect for about 100 O, and a uniform background cancels any charge. Its O are matched to the perfect film's by the least movement, which also names any vacant site, and a distance from the defect is from the nearest of that site and its H. r²SCAN and LAK are meta-GGAs, and HSE06 is a screened hybrid. A shift is a core electron's binding energy, as XPS sees it, less its element's mean in the perfect cell. An initial-state shift has no hole, and is that of the depth of r²SCAN's 1s level, for the metals too. A shift with the hole comes from the cost in total energy of taking an electron from one atom's O 1s, In 3d, Ga 2p or Zn 2p shell and out of the cell, while the valence electrons relax, without spin, and the atoms and the other core electrons are held. That cost less the 1s level's depth is set against its mean over eight O, or two atoms of that metal, drawn at random from the perfect cell, and the difference is added to the initial-state shift. A defect's cell is aligned with the perfect one on the levels of the half of the atoms that lie furthest from the defect. The atoms described are any hydroxyl's O, the nearest metal to any H on metal and, where electrons are trapped, the nearby metal or pair of metals whose spheres gain most s electrons in r²SCAN. Beside an H, those must also match the metals that hold the electrons in our DFT code. If that leaves no O or no metal, the most changed one is added, which is that within 4 Å whose 1s level the defect moves most, up or down. In, Ga and Zn count as bonded to O within 2.65, 2.35 and 2.5 Å, and to H within 2.45, 2.2 and 2.25, and H to O within 1.3.", "film's_making": "The film is modelled by 7 cubic, periodic and stoichiometric cells of 153 atoms, with no surface and no hydrogen of their own. A learned potential cooled each from a melt, at 30 K/ps from 1,900 to 700 K, at no pressure. Most compositions were cooled more slowly, but those like this one then tend to crystallise. 3 more of this film's cells were dropped for beginning to crystallise. r²SCAN relaxed the cells to zero pressure, though a cube keeps a shear stress of about 1 GPa, and aged them: it put a vacancy (neutral, and +2) or a proton at each O, or a hydride beside each metal atom, relaxed, undid that and relaxed again, and kept any form that was over 0.04 eV lower with no O–O or metal–metal bond. A wider search can still find lower ones. A sputtered or ALD film isn't made so, and its structure may differ.", "known_errors": "An initial-state shift can have the wrong sign beside a defect: in our first 450 or so defects, r²SCAN's hole added 0.4 to 1.0 eV at a hydroxyl, and took 0.3 to 1.0 eV from a metal with trapped electrons, 0.2 ± 0.1 from a hydride's metal and 0.1 ± 0.2 from an O beside a vacancy. Beside a charged defect that was alone, with no free carriers, the shifts would be roughly 0.2 eV higher for each positive charge and lower for each negative one, which can be 100% of them, and that isn't added. The few drawn atoms leave the zero of the shifts with a hole unsure by about 0.04 eV, or 8% of a shift of 0.5 eV. In five defects' cells, a cutoff of 600 eV or four k-points moved r²SCAN's shifts by at most 0.01 eV, or 2% of their mean size. Between gases, such shifts were within about 5% of those of PySCF with all electrons, though each metal had only two or three gases. No larger cell was tried, and no second code has repeated a film.", "lab_check": "Against hydroxyls' measured O 1s shifts in eight crystalline hydroxides and oxyhydroxides, r²SCAN's were 14% (0.16 eV) off on average, mostly too small, which passes our bar of 25%. LAK's and HSE06's were 12% off. In amorphous InGaZnO₄, ZnGa₂O₄ and ZnAl₂O₄, seven separations of O 1s from a metal's line, less the same in that metal's own oxide, were 92% (0.23 eV) off in r²SCAN, which misses that bar, though the sources themselves scatter by 0.1 to 0.3 eV. The shifts of metal–metal bonds in GaSe and InSe had the right sign and were 33% too small, but are too few for a test. No shift at a vacancy or a hydride was checked.", "series": "XPS shifts: added H atoms in amorphous In–Zn oxide (In:Zn = 1:3)", "cell": {"name": "cell 5, site 72", "atoms_with_no_defect": "In18 Zn54 O81", "side_Å": 12.4, "film's_density_g/cm³": 6.03}, "charge": "+1", "hydrogen_is": "a hydroxyl", "atoms_within_4_Å_of_the_defect_or_described_below,_by_their_numbers_in_this_cell,_xyz_in_Å": "H 153: 0.00 0.00 0.00; O 143: 0.09 -0.63 0.80; O 127: 0.10 0.88 -1.28; Zn 42: 0.21 0.96 2.10; Zn 23: 0.77 -0.70 -2.21; In 10: -1.37 -2.17 0.38; In 3: 1.98 1.72 -1.02; In 15: 1.86 -2.08 0.68; O 120: -0.91 2.33 1.42; O 150: 2.26 -1.40 -1.35; O 126: 2.04 1.57 1.92; Zn 50: -1.32 1.78 -2.41; O 73: -3.15 -1.00 -0.04; O 74: 0.33 -3.40 0.25; Zn 37: -0.56 3.55 -0.08; O 106: -1.85 -2.83 -1.65; O 97: 3.58 -0.88 1.04; O 77: -0.60 0.36 3.76; O 142: -0.22 -1.02 -3.72; O 147: -2.58 0.35 -2.93; O 75: 1.41 3.63 -0.68; Zn 35: -3.18 -1.30 -1.95; Zn 52: -2.79 2.20 1.80", "atoms": [{"line": "O 1s of atom 143", "is": "a hydroxyl's O", "neighbours_(and_how_many_O_each_metal_has)": "Zn at 2.06 Å (4 O), In at 2.16 Å (5 O), In at 2.30 Å (6 O); H at 1.019 Å", "from_the_defect_Å": 1.02, "in_the_perfect_film": "Zn at 1.96 Å (4 O), In at 2.08 Å (5 O), In at 2.15 Å (6 O), Zn at 2.26 Å (4 O)", "moved_from_there_Å": 0.27, "initial-state_shift_in_r²SCAN_eV": 0.98, "of_which_the_change_from_the_perfect_film_eV": 1.02, "shift_with_the_hole_eV": {"r²SCAN": 1.53, "LAK": 1.68, "HSE06": 1.6}}, {"line": "Zn 2p of atom 23", "is": "the most changed metal within 4 Å", "neighbours": "O at 1.84, 1.86 and 1.95 Å; nearest metal Zn at 2.91 Å", "from_the_defect_Å": 2.44, "in_the_perfect_film": "O at 1.93, 1.95, 1.96 and 2.26 Å; nearest metal In at 2.88 Å", "moved_from_there_Å": 0.64, "initial-state_shift_in_r²SCAN_eV": 0.93, "of_which_the_change_from_the_perfect_film_eV": 0.63, "shift_with_the_hole_eV": {"r²SCAN": 0.76, "LAK": 0.76, "HSE06": 0.83}}], "other_atoms_within_4_Å": {"columns": "the atom (and its neighbours), its distance from the defect in Å, its initial-state shift in r²SCAN, and the change in that from the perfect film, in eV", "rows": ["O 127 (InZn2) 1.56 0.38 0.62", "Zn 42 (4 O) 2.32 -0.18 0.29", "In 10 (5 O) 2.60 0.32 0.26", "In 3 (4 O) 2.81 0.48 0.23", "In 15 (6 O) 2.88 0.01 0.34", "O 120 (Zn4) 2.88 -0.24 0.13", "O 150 (In2Zn2) 2.98 0.25 0.40", "O 126 (InZn2) 3.21 -0.04 0.24", "Zn 50 (4 O) 3.27 0.04 0.25", "O 73 (In2Zn2) 3.30 -0.22 0.07", "O 74 (In3) 3.42 -0.24 0.28", "Zn 37 (4 O) 3.59 -0.11 0.20", "O 106 (In2Zn2) 3.76 0.22 0.04", "O 97 (In3Zn) 3.83 0.19 0.11", "O 77 (In2Zn2) 3.83 0.33 0.17", "O 142 (Zn4) 3.87 0.28 0.26", "O 147 (Zn4) 3.92 0.25 0.02", "O 75 (InZn3) 3.95 0.18 0.23", "Zn 35 (4 O) 3.95 -0.15 -0.03", "Zn 52 (4 O) 3.98 -0.29 0.03"]}, "initial-state_shifts_in_r²SCAN_of_the_cell's_80_O_other_than_a_hydroxyl's": {"mean_change_from_the_perfect_film_of_the_12_within_4_Å_eV": 0.21, "greatest_eV": {"here": 0.99, "at_the_same_sites_in_the_perfect_film": 0.92}, "number_over_+0.8_eV": {"here": 1, "at_the_same_sites_in_the_perfect_film": 1}}, "rough_addition_to_the_shifts_beside_the_defect_if_it_were_alone,_with_no_background_or_free_carriers,_as_a_point_charge_in_the_film's_calculated_static_permittivity_eV": 0.2, "mean_seconds_for_one_hole_on_16_vCPUs,_with_the_last_two_starting_from_r²SCAN's_orbitals": {"the start in PBEsol": 180, "r²SCAN": 296, "LAK": 472, "HSE06": 1800}, "run_times": ["r²SCAN ground state, with core levels and field gradients, in VASP, 2 runs (153 to 154 atoms): 571 to 604 s each on 16 vCPUs (AMD EPYC).", "single points with a core hole in r²SCAN, then LAK, then HSE06, in VASP, 2 runs (154 atoms): 2,242 to 3,259 s each on 16 vCPUs (AMD EPYC, Intel Xeon).", "LAK ground state, with core levels and field gradients, in VASP (154 atoms): 657 s on 16 vCPUs (AMD EPYC).", "HSE06 ground state, with core levels and field gradients, in VASP (154 atoms): 2,946 s on 16 vCPUs (AMD EPYC)."]}